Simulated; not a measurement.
{"formula": "HfGeSe3", "space_group": "Pnma", "property": "Bader charges", "method": {"name": "r²SCAN+rVV10, with Bader's analysis of the density", "program": "our DFT code", "known_error": "In our tests on over 100 crystals, our DFT code's and VASP's mean charges of an element differed by 0.01 e in the median, and by about 0.3 e at most, in perchlorates, where our DFT code's match a calculation with all the electrons."}, "notes": ["Sites are numbered by element in the order of the structure's list, and are given only where an element's atoms differ by 0.05 e or more.", "A Bader charge is not an oxidation state: in a salt it's usually smaller, and in an alloy it also counts how the atoms share the space.", "Our own script averages the atoms' charges, and gives any maximum of the density on a bond between two like atoms of a non-metal or metalloid to those atoms.", "The values leave out spin–orbit coupling."], "caution": "The crystal's structure or ground state is in some doubt; see the notes after the results.", "values": {"mean_charges_e": {"Hf": 2.08, "Ge": 0.72, "Se": -0.93}, "charges_of_unlike_sites_e": {"Se1": -1.08, "Se2": -0.94, "Se3": -0.77}, "mean_basin_volumes_Å3": {"Hf": 13.0, "Ge": 23.0, "Se": 31.3}}, "structure": {"cell": {"a": 9.714, "b": 3.744, "c": 14.292}, "sites": [["Hf", "4c", 0.1556, 0.25, 0.0486], ["Ge", "4c", 0.0695, 0.25, 0.6546], ["Se", "4c", 0.0158, 0.25, 0.8875], ["Se", "4c", 0.1714, 0.25, 0.4872], ["Se", "4c", 0.2746, 0.25, 0.2151]], "relaxed_in": "r²SCAN+rVV10", "starting_structure": "a calculated one from the Alexandria database"}, "ground_state": {"method": "r²SCAN+rVV10", "program": "our DFT code", "energy_above_hull_meV_per_atom": 14, "magnetic_order": "none"}, "notes_on_the_results": {"notes": ["The remaining notes are on the crystal's structure and ground state.", "At its size, the gap in r²SCAN+rVV10 is typically 20 to 40% too narrow, by our tests, and can be under half the real one."]}, "run_times": {"this_property": ["Our DFT code, r²SCAN+rVV10 single point with Bader charges (20 atoms, 72 k-points): 30 s on 16 vCPUs (AMD EPYC)."]}}